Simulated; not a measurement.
{"series": "A metal's adatom takes a ligand from the terrace and desorbs (the metal and its face: Mo on Mo(110); the atoms of that element that it already has: 2; its other ligands, which are O atoms: 1; the atoms of that element on the cell's terrace: 1)", "what_changes": "the element that it takes", "about": "These values are gathered from the members' own records, and the series may have further members that aren't given here. A pair of members is compared in the methods that have both. The methods disagree on it if two put it in opposite orders, each by more than any stated margin, and it's otherwise too close to tell if one is within that margin. Signs are counted likewise. A percentage is null where the mean size is within the margin. Agreement between methods doesn't show that they're right.", "quantities": [{"quantity": "the reaction energy of the ligand's uptake, to the lowest adsorbed product found, in eV", "methods_and_checks": ["Plane-wave PAW DFT on slabs in the DFT code, with no zero-point terms. A learned potential proposed the structures, r²SCAN+rVV10 converged them, and any other method is a single point on those. This sort of step hasn't been checked against measurements. In a related check of 14 measured bonds of H, O, Cl and I atoms to metals, r²SCAN+rVV10 overbound by a mean 12% (28% in the four with a halogen), where RPBE erred by 5%. RPBE has no dispersion term, so can put a state that dispersion binds, as it does a large adsorbed molecule, far too high. The methods' agreement is therefore also counted without it."], "members": [{"member": "F", "note": "Its own record lists a doubt. It counts from a form of the surface 0.18 eV below the prepared one.", "r²SCAN+rVV10": 0.34, "rev-vdW-DF2": 0.24, "RPBE": 0.06}, {"member": "Cl", "note": "Its own record lists a doubt. One of its adsorbed product's ligands still sits in a hollow of the terrace.", "r²SCAN+rVV10": 0.43, "rev-vdW-DF2": 0.41, "RPBE": 0.5}], "agreement": {"margin": 0.03, "all methods but RPBE": {"on_each_member's_sign": {"agree": 2, "disagree": 0}, "on_each_pair's_order": {"agree": 1, "disagree": 0}}, "all methods": {"on_each_member's_sign": {"agree": 2, "disagree": 0}, "on_each_pair's_order": {"agree": 1, "disagree": 0}}, "rev-vdW-DF2 against r²SCAN+rVV10": {"on_each_member's_sign": {"agree": 2, "disagree": 0}, "on_each_pair's_order": {"agree": 1, "disagree": 0}, "mean_difference": -0.06, "mean_absolute_difference_as_percent_of_the_mean_size": 15.6, "mean_absolute_difference_in_changes_between_members_as_percent_of_their_mean_size": 88.9}, "RPBE against r²SCAN+rVV10": {"on_each_member's_sign": {"agree": 2, "disagree": 0}, "on_each_pair's_order": {"agree": 1, "disagree": 0}, "mean_difference": -0.105, "mean_absolute_difference_as_percent_of_the_mean_size": 45.5, "mean_absolute_difference_in_changes_between_members_as_percent_of_their_mean_size": 388.9}}}, {"quantity": "the desorption energy of the lowest adsorbed product found, in eV", "methods_and_checks": ["Plane-wave PAW DFT on slabs in the DFT code, with no zero-point terms. A learned potential proposed the structures, r²SCAN+rVV10 converged them, and any other method is a single point on those. This sort of step hasn't been checked against measurements. In a related check of 14 measured bonds of H, O, Cl and I atoms to metals, r²SCAN+rVV10 overbound by a mean 12% (28% in the four with a halogen), where RPBE erred by 5%. RPBE has no dispersion term, so can put a state that dispersion binds, as it does a large adsorbed molecule, far too high. The methods' agreement is therefore also counted without it."], "members": [{"member": "F", "note": "Its own record lists a doubt.", "r²SCAN+rVV10": 4.55, "rev-vdW-DF2": 4.23, "RPBE": 2.87}, {"member": "Cl", "note": "Its own record lists a doubt. One of its adsorbed product's ligands still sits in a hollow of the terrace.", "r²SCAN+rVV10": 5.82, "rev-vdW-DF2": 5.36, "RPBE": 3.16}], "agreement": {"margin": 0.03, "all methods but RPBE": {"on_each_member's_sign": {"agree": 2, "disagree": 0}, "on_each_pair's_order": {"agree": 1, "disagree": 0}}, "all methods": {"on_each_member's_sign": {"agree": 2, "disagree": 0}, "on_each_pair's_order": {"agree": 1, "disagree": 0}}, "rev-vdW-DF2 against r²SCAN+rVV10": {"on_each_member's_sign": {"agree": 2, "disagree": 0}, "on_each_pair's_order": {"agree": 1, "disagree": 0}, "mean_difference": -0.39, "mean_absolute_difference_as_percent_of_the_mean_size": 7.5, "mean_absolute_difference_in_changes_between_members_as_percent_of_their_mean_size": 11.0}, "RPBE against r²SCAN+rVV10": {"on_each_member's_sign": {"agree": 2, "disagree": 0}, "on_each_pair's_order": {"agree": 1, "disagree": 0}, "mean_difference": -2.17, "mean_absolute_difference_as_percent_of_the_mean_size": 41.9, "mean_absolute_difference_in_changes_between_members_as_percent_of_their_mean_size": 77.2}}}, {"quantity": "the reaction energy, to the product in the gas, in eV", "methods_and_checks": ["Plane-wave PAW DFT on slabs in the DFT code, with no zero-point terms. A learned potential proposed the structures, r²SCAN+rVV10 converged them, and any other method is a single point on those. This sort of step hasn't been checked against measurements. In a related check of 14 measured bonds of H, O, Cl and I atoms to metals, r²SCAN+rVV10 overbound by a mean 12% (28% in the four with a halogen), where RPBE erred by 5%. RPBE has no dispersion term, so can put a state that dispersion binds, as it does a large adsorbed molecule, far too high. The methods' agreement is therefore also counted without it."], "members": [{"member": "F", "note": "Its own record lists a doubt. It counts from a form of the surface 0.18 eV below the prepared one.", "r²SCAN+rVV10": 4.9, "rev-vdW-DF2": 4.47, "RPBE": 2.93}, {"member": "Cl", "note": "Its own record lists a doubt. One of its adsorbed product's ligands still sits in a hollow of the terrace.", "r²SCAN+rVV10": 6.25, "rev-vdW-DF2": 5.77, "RPBE": 3.66}], "agreement": {"margin": 0.03, "all methods but RPBE": {"on_each_member's_sign": {"agree": 2, "disagree": 0}, "on_each_pair's_order": {"agree": 1, "disagree": 0}}, "all methods": {"on_each_member's_sign": {"agree": 2, "disagree": 0}, "on_each_pair's_order": {"agree": 1, "disagree": 0}}, "rev-vdW-DF2 against r²SCAN+rVV10": {"on_each_member's_sign": {"agree": 2, "disagree": 0}, "on_each_pair's_order": {"agree": 1, "disagree": 0}, "mean_difference": -0.455, "mean_absolute_difference_as_percent_of_the_mean_size": 8.2, "mean_absolute_difference_in_changes_between_members_as_percent_of_their_mean_size": 3.7}, "RPBE against r²SCAN+rVV10": {"on_each_member's_sign": {"agree": 2, "disagree": 0}, "on_each_pair's_order": {"agree": 1, "disagree": 0}, "mean_difference": -2.28, "mean_absolute_difference_as_percent_of_the_mean_size": 40.9, "mean_absolute_difference_in_changes_between_members_as_percent_of_their_mean_size": 45.9}}}]}